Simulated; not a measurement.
{"formula": "CeIr2Si", "space_group": "I4_1/amd", "property": "Bader charges", "method": {"name": "r²SCAN, with Bader's analysis of the density", "program": "our DFT code", "known_error": "In our tests on over 100 crystals, our DFT code's and VASP's mean charges of an element differed by 0.01 e in the median, and by about 0.3 e at most, in perchlorates, where our DFT code's match a calculation with all the electrons."}, "notes": ["Sites are numbered by element in the order of the structure's list, and are given only where an element's atoms differ by 0.05 e or more.", "A Bader charge is not an oxidation state: in a salt it's usually smaller, and in an alloy it also counts how the atoms share the space.", "Our own script averages the atoms' charges, and gives any maximum of the density on a bond between two like atoms of a non-metal or metalloid to those atoms.", "Electrons between the atoms, as in an electride, count as an atom's unless the density has a maximum there.", "The values leave out spin–orbit coupling.", "The remaining notes are on the crystal's structure and ground state.", "r²SCAN leaves the 4f electron of trivalent Ce at the Fermi level, which can make an insulator a metal. A partly filled 4f shell has several states in r²SCAN, and a calculation can end in one that is up to 0.1 eV per atom above the lowest.", "r²SCAN can give a metal moments that are too large, or that the real one lacks, and can choose the wrong order."], "caution": "The crystal's structure or ground state is in some doubt; see the notes after the results.", "structure": {"origin_choice": 2, "cell": {"a": 4.064, "c": 35.598}, "sites": [["Ce", "8e", 0, 0.25, 0.0504], ["Ir", "4a", 0, 0.75, 0.125], ["Ir", "4b", 0, 0.25, 0.375], ["Ir", "8e", 0, 0.25, 0.2274], ["Si", "8e", 0, 0.25, 0.1609]], "relaxed_in": "r²SCAN", "starting_structure": "a measured one from the Crystallography Open Database"}, "values": {"mean_charges_e": {"Ce": 1.64, "Ir": -1.47, "Si": 1.3}, "charges_of_unlike_sites_e": {"Ir1": -1.53, "Ir2": -1.52, "Ir3": -1.42}, "mean_basin_volumes_Å3": {"Ce": 18.7, "Ir": 22.7, "Si": 9.4}}, "ground_state": {"method": "r²SCAN", "program": "our DFT code", "energy_above_hull_meV_per_atom": 0, "magnetic_order": "antiferromagnetic", "kind_of_order_is_decided_in_this_method": false}, "notes_on_the_results": {"notes": ["The remaining notes are on the crystal's structure and ground state.", "The magnetic order is undecided, since the lowest states are too close to rank with confidence."]}, "run_times": {"this_property": ["Our DFT code, r²SCAN single point with Bader charges (16 atoms, 288 k-points, spin-polarised): 2.9 min on 16 vCPUs (AMD EPYC)."]}}